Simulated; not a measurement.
{"formula": "Ba2As", "space_group": "Cmc2_1", "property": "effective masses", "method": {"name": "r²SCAN+rVV10 without spin–orbit coupling or phonons, as the bare bands' conductivity masses, averaged over each edge's carriers at 300 K", "program": "The DFT code and BoltzTraP2 26.3.1", "known_error": "We have no test on magnets, whose masses depend strongly on the functional."}, "notes": ["A carrier's mass is the harmonic mean over directions.", "The distance to the next band is the least at one k-point, among the states within 0.1 eV of the edge.", "The moments are held in their order, which a real crystal may have lost at 300 K. Another order, even of nearly the same energy, can halve or double a heavy mass.", "The remaining notes are on the crystal's structure and ground state.", "r²SCAN+rVV10 can choose the wrong magnetic order, or give one to a crystal that really has none."], "caution": "The crystal's structure or ground state is in some doubt; see the notes after the results.", "structure": {"cell": {"a": 4.577, "b": 14.354, "c": 7.5}, "sites": [["Ba", "4a", 0, 0.0046, 0], ["Ba", "4a", 0, 0.2738, 0.1776], ["As", "4a", 0, 0.3849, 0.7615]], "relaxed_in": "r²SCAN+rVV10", "starting_structure": "a calculated one from the Alexandria database"}, "values": {"electron_mass_mₑ": 0.68, "electron_masses_by_direction_mₑ": {"along a": 0.33, "along c": 0.87, "along b": 3.7}, "electron_density_of_states_mass_mₑ": 1.0, "effective_density_of_conduction_states_at_300_K_per_cm3": 2.7e+19, "distance_to_the_next_conduction_band_of_its_spin_eV": 0.36, "hole_mass_mₑ": 2.1, "hole_masses_by_direction_mₑ": {"along c": 1.2, "along a": 2.3, "along b": 7.0}, "hole_density_of_states_mass_mₑ": 3.4, "effective_density_of_valence_states_at_300_K_per_cm3": 1.6e+20, "distance_to_the_next_valence_band_of_its_spin_eV": 0.0}, "ground_state": {"method": "r²SCAN+rVV10", "program": "dft", "energy_above_hull_meV_per_atom": 50, "magnetic_order": "antiferromagnetic"}, "notes_on_the_results": {"notes": ["The magnetic cell is twice as large as the crystal's primitive cell. That folds the bands, so the next band can be the same one, brought from another wavevector.", "The remaining notes are on the crystal's structure and ground state.", "In r²SCAN+rVV10, a gap as narrow as this crystal's is often half the real one, or less."]}, "run_times": {"this_property": ["r²SCAN+rVV10 single point with band energies, 7 runs (12 atoms, 80 k-points, spin-polarised): from 8 s (bands at 2 k-points) to 2.2 min (bands at 320 k-points) on 16 vCPUs, summing to 8.0 min.", "BoltzTraP2, band interpolation and Boltzmann transport (12 atoms, 8 bands, 667 irreducible k-points): 10 s on 4 vCPUs (AMD EPYC).", "Together these used 2.1 vCPU-hours."]}}